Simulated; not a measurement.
{"formula": "Y2BeAlBO7", "space_group": "P2_1", "property": "relaxed structure and formation energy", "method": {"name": "r²SCAN", "program": "dft", "known_error": "On oxides and halides in our tests, it missed measured formation enthalpies by 0.07 eV per atom and volumes by 1% on average. Its competing phases and elements may have used any of our builds. Put on one zero, their energies agreed within 0.13 meV per atom in nine of ten, but about one magnetic run in fifty ended in another state."}, "notes": ["A learned potential took the relaxation's first steps, and DFT finished it. No distortion of lower symmetry was looked for, except any that an order of spins or orbitals brings, so the crystal may be unstable against one.", "The hull is built from a list of measured and predicted phases of these elements, in the same method. Most of those were relaxed by a learned potential and then loosely by DFT, which in a few left the potential's cell as it was.", "In our tests the cohesive energies of 22 transition metals missed by 0.4 eV per atom on average, and a compound carries its elements' errors in proportion.", "A label such as Y1 counts that element's sites, in the structure's order.", "The relaxed crystal is itself among the listed phases, one from the Materials Project.", "The gap in r²SCAN is typically 20 to 30% too narrow, by our tests."], "values": {"formation_energy_eV_per_atom": -3.42, "energy_above_hull_meV_per_atom": 0, "cohesive_energy_eV_per_atom": 6.9, "band_gap_eV": 5.73, "gap_is_direct": false, "least_direct_gap_eV": 5.79, "density_g_per_cm3": 4.44, "volume_Å3_per_atom": 10.5, "magnetic_order": "none", "dimensions_of_bonding": 3, "is_polar": true, "nearest_neighbours_Å": {"B–O": 1.44, "Be–O": 1.58, "Al–O": 1.73, "Y–O": 2.28}, "neighbours": {"Y1": "8 O at 2.29 to 2.56 Å", "Y2": "8 O at 2.28 to 2.67 Å", "Be": "4 O at 1.58 to 1.68 Å [BeO₄ tetrahedron, angles 101 to 118°]", "Al": "4 O (1 at 1.73, 1 at 1.74 and 2 at 1.76 Å) [AlO₄ tetrahedron]", "B": "4 O (2 at 1.44, 1 at 1.51 and 1 at 1.53 Å)", "O1": "1 Be at 1.58 Å and 3 Y (1 at 2.29, 1 at 2.37 and 1 at 2.42 Å)", "O2": "1 B at 1.44 Å and 3 Y (1 at 2.38, 1 at 2.56 and 1 at 2.62 Å)", "O3 and O4": "1 Be at 1.66 to 1.68 Å, 1 Al at 1.73 to 1.74 Å and 2 Y at 2.28 to 2.52 Å", "O5": "1 B at 1.53 Å, 1 Al at 1.76 Å (B–O–Al 119°) and 2 Y at 2.33 and 2.51 Å", "O6": "1 B at 1.51 Å, 1 Al at 1.76 Å (B–O–Al 119°) and 2 Y at 2.32 and 2.67 Å", "O7": "1 B at 1.44 Å, 1 Be at 1.59 Å and 2 Y at 2.29 Å"}, "shortest_distances_of_other_pairs_Å": {"Be–Al": 2.88, "Y–Be": 2.89, "Y–Y": 3.39, "Y–Al": 3.56}, "lowest_mixture_of_other_formulas": [{"formula": "YAlO3", "space_group": "Pnma", "share_of_atoms": 0.417, "formation_energy_eV_per_atom": -3.638, "structure_is_from": "the Materials Project"}, {"formula": "YBO3", "space_group": "Cmcm", "share_of_atoms": 0.417, "formation_energy_eV_per_atom": -3.377, "structure_is_from": "the Materials Project"}, {"formula": "BeO", "space_group": "P6_3mc", "share_of_atoms": 0.167, "formation_energy_eV_per_atom": -2.978, "structure_is_from": "the Materials Project"}], "energy_above_that_mixture_meV_per_atom": -1}, "structure": {"cell": {"a": 4.706, "b": 7.311, "c": 7.325, "beta": 90.02}, "sites": [["Y", "2a", 0.0008, 0, 0.0954], ["Y", "2a", 0.0129, 0.3263, 0.4234], ["Be", "2a", 0.4475, 0.5298, 0.6134], ["Al", "2a", 0.4984, 0.6624, 0.2443], ["B", "2a", 0.4321, 0.8019, 0.8856], ["O", "2a", 0.2178, 0.0251, 0.3861], ["O", "2a", 0.2621, 0.3071, 0.1043], ["O", "2a", 0.2821, 0.3387, 0.6818], ["O", "2a", 0.2837, 0.5847, 0.4205], ["O", "2a", 0.2859, 0.7421, 0.0628], ["O", "2a", 0.292, 0.9825, 0.8409], ["O", "2a", 0.3191, 0.6775, 0.7507]], "relaxed_in": "r²SCAN", "before_relaxation": {"source": "a calculated one from the Materials Project", "space_group": "P2_1", "cell": {"a": 4.755, "b": 7.379, "c": 7.386, "beta": 90.26}, "sites": [["Y", "2a", 0.0062, 0, 0.0957], ["Y", "2a", 0.0084, 0.3272, 0.4225], ["Be", "2a", 0.445, 0.5294, 0.6142], ["Al", "2a", 0.4997, 0.6629, 0.2477], ["B", "2a", 0.4357, 0.801, 0.8862], ["O", "2a", 0.221, 0.0249, 0.3862], ["O", "2a", 0.2585, 0.3064, 0.1048], ["O", "2a", 0.2783, 0.3378, 0.6792], ["O", "2a", 0.2805, 0.5877, 0.4218], ["O", "2a", 0.2926, 0.7463, 0.0644], ["O", "2a", 0.2954, 0.9806, 0.8376], ["O", "2a", 0.3197, 0.6738, 0.7551]]}}, "notes_on_the_results": {"notes": ["Through its 8 O, Y1 shares a face with 1 Y, edges with 4 Y, 1 Be and 2 B, and corners with 1 Be, 4 Al and 2 B. Through its 8 O, Y2 shares a face with 1 Y, edges with 4 Y, 2 Be and 1 B, and corners with 2 Be, 4 Al and 1 B. Through its 4 O, Be shares edges with 3 Y, and corners with 3 Y, 2 Al and 1 B. Through its 4 O, Al shares corners with 8 Y, 2 Be and 2 B. Through its 4 O, B shares edges with 3 Y, and corners with 3 Y, 1 Be and 2 Al.", "The formation energy is relative to hcp Y (ferromagnetic in r²SCAN, unlike the real metal; the moments lower that metal by about 40 meV per Y atom), hcp Be, fcc Al, α-rhombohedral B and O₂ molecules.", "Learned potentials relaxed some other structures of this formula and put them higher, and DFT didn't calculate them. The nearest is in space group P2_12_12_1, and is estimated to lie about 235 meV per atom higher.", "No moments survive from a start with parallel spins.", "The band gap is indirect, from a point near k = (0.5, 0, −0.08) to Γ. The least direct gap lies at Γ. Here k is in the reciprocal axes of the conventional cell."]}, "run_times": {"relaxation_and_ground_state": ["The learned potential PET-MAD, first guess at the structure, which DFT may not use (24 atoms): 22 s on 4 vCPUs (AMD EPYC).", "r²SCAN single point, 2 runs (24 atoms): 20 s (40 k-points, spin-polarised) and 64 s (144 k-points) on 4 vCPUs (Intel Xeon).", "r²SCAN relaxation (24 atoms, 40 k-points, 5 steps): 16 s on 4 vCPUs (Intel Xeon 6975P-C).", "r²SCAN single point with band energies (24 atoms, 40 k-points, bands at 66 k-points): 18 s on 16 vCPUs (AMD EPYC).", "r²SCAN single point with band energies (24 atoms, 40 k-points, bands at 10 k-points): 22 s on 4 vCPUs (AMD EPYC).", "Together these used 14 vCPU-minutes."]}}